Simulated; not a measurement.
{"material": "amorphous SiO₂/largely crystalline HfO₂ with an oxide layer of 50% Cs and 50% Tl", "family": "dipole layers between amorphous silica and largely crystalline hafnia", "design": {"dopant": "Tl", "codopant": "Cs", "share": 50}, "added_cations_1e14_per_cm2": {"Cs": 3.63, "Tl": 3.63}, "method": "Learned potentials made this structure. NEP89 quenched the two films, and PET-MAD relaxed them, and then, with every mass set to 25 u, melted the middle of the stack at 5000 K, held it at 3200 K for 4.5 ps, cooled it to 1400 K in 9 ps and then to 100 K, and relaxed it. r²SCAN at 500 eV (PAW, Γ point, dipole correction) then relaxed it for up to 12 steps, towards 0.12 eV/Å. Atoms tagged 0 stayed where the potentials put them, and those tagged 2 moved as one body. The undoped stacks' and crystalline oxides' values were calculated beforehand in the DFT code, with the same PAW files. A threshold shift is the vacuum step of a blank, which is the same stack with a layer of HfO₂, less this stack's.", "check_against_measurements": "This method missed its check: for six elements, differences between mean shifts were 0.32 V off, where 0.25 was allowed and predicting no change gives 0.44. That supports a large change's direction, and not its size. The other quantities are unchecked. No measured shift was compared for Cs. No measured shift was compared for Tl.", "limits": "There is no silicon channel, gate metal or fixed charge, and the layer was put at the interface by hand. The potentials have no explicit long-range electrostatics. PET-MAD's energies favour large dipoles more than r²SCAN's do, so it probably exaggerates differences between layers. The slab's free faces can set its gap. The melt's height is fixed by an assumed volume for each oxide, which the added thickness mostly repeats.", "note": "This is one small glass. Its step scatters from glass to glass by 0.6 to 1.2 V, depending on the layer, so only the mean of many is a prediction. A state's shares are as the DFT code divides it among the atoms, and another division would give other shares.", "zero_of_the_shifts": "The blank only adds HfO₂ to HfO₂, which should shift nothing, yet its vacuum step lies 0.26 ± 0.05 V from that of the stack with no layer, for an unknown cause. So the zero of these shifts is unsure by about that much, and those from the blank were mostly more negative than the measured ones.", "threshold_shift_of_all_cells_V": {"mean": -1.722, "standard_error": 0.103, "cells": 122, "mean_from_the_stack_with_no_layer": -1.457}, "r2SCAN": {"vacuum_step_hafnia_less_silica_eV": 0.115, "slab_gap_eV": 3.446, "highest_filled_state_shares": {"O": 0.64, "Si": 0.0, "Hf": 0.04, "Cs": 0.01, "Tl": 0.31}, "lowest_empty_state_shares": {"O": 0.32, "Si": 0.01, "Hf": 0.12, "Cs": 0.08, "Tl": 0.46}, "threshold_shift_V": -1.538, "largest_force_left_eV_per_angstrom": 0.062, "dopants": {"Cs": {"effective_coordination_number": 5.65, "oxygen_bond_angstrom": 3.054, "share_of_its_oxygens_on_Si": 0.55, "share_of_its_oxygens_on_Hf": 0.55}, "Tl": {"effective_coordination_number": 3.54, "oxygen_bond_angstrom": 2.539, "share_of_its_oxygens_on_Si": 0.4, "share_of_its_oxygens_on_Hf": 0.6}}, "Si_O_Si_bridges": 46, "oxygens_on_one_Si": 4, "O_O_bonds": 0}, "structure_from_the_learned_potentials": {"cell_angstrom": [10.5, 10.5, 30.0], "elements": "O O Si O O O O O O Si Si O Si Si Si O O O Si O O O Si O O O Si Si O O Si O O O Si O Si O O Si O O O O O Si O Si O Si Si O O Si Si Si O O O O O Si O O O O Si Si O O O O Hf Hf O Hf O O Hf O Hf O O Hf Hf O Hf O Hf O O O O O O Hf O O O O O Hf O Hf O O Hf Hf O O Hf O O O O O O O O O Hf O O O O Hf O O Hf Hf Hf O O Hf O Hf Hf O O O O O Hf O O Cs Cs Tl O Cs Tl Tl O Cs Tl O", "tags": "100001000111110101000100000111101001000111011101100111001001000100101010111212121111222121222211111122111121212122212122121122121111222222221122111111111111", "positions_angstrom": [[5.469, 4.275, 10.306], [2.27, 1.735, 8.5], [4.449, 5.534, 6.302], [8.019, 7.15, 5.309], [8.524, 3.012, 6.534], [10.085, 5.375, 10.44], [5.318, 6.712, 5.561], [0.569, 9.319, 8.75], [6.514, 10.289, 7.8], [2.996, 0.788, 9.625], [3.043, 8.382, 13.286], [5.838, 8.552, 9.874], [0.634, 3.235, 12.87], [2.38, 0.714, 12.58], [6.81, 8.898, 8.617], [10.076, 3.598, 13.973], [5.598, 1.404, 5.937], [8.333, 9.062, 9.262], [6.651, 0.181, 6.202], [6.735, 7.722, 7.507], [9.37, 0.597, 7.953], [3.943, 1.146, 12.788], [8.494, 4.187, 7.646], [1.124, 5.967, 8.425], [9.398, 8.479, 7.0], [2.342, 7.92, 7.278], [1.857, 1.486, 6.912], [9.608, 3.849, 10.302], [4.456, 1.209, 10.213], [3.822, 8.194, 14.655], [6.582, 3.805, 11.415], [7.057, 4.287, 8.347], [4.155, 5.62, 12.569], [2.818, 5.676, 6.208], [5.484, 4.293, 8.692], [1.858, 4.365, 12.921], [4.62, 2.615, 6.434], [8.17, 0.663, 5.765], [8.886, 5.684, 7.23], [5.491, 8.668, 11.465], [2.067, 7.066, 13.058], [6.182, 7.44, 12.293], [1.88, 10.378, 6.68], [3.927, 8.571, 11.893], [0.077, 3.007, 11.309], [0.891, 6.291, 10.02], [4.791, 5.529, 7.897], [2.564, 5.687, 12.301], [5.968, 10.191, 11.858], [1.972, 9.331, 7.913], [1.638, 6.504, 6.958], [8.087, 3.695, 10.864], [1.409, 1.809, 13.225], [5.608, 6.113, 13.12], [9.27, 1.555, 6.63], [6.573, 7.714, 5.887], [0.574, 7.687, 10.654], [0.367, 1.914, 6.353], [4.869, 4.063, 5.702], [6.13, 2.338, 11.963], [4.868, 2.918, 8.036], [9.285, 6.987, 6.348], [3.149, 9.836, 8.905], [6.584, 4.869, 12.636], [9.59, 3.572, 8.674], [6.321, 9.27, 5.415], [5.154, 1.09, 11.684], [9.541, 9.507, 8.256], [2.068, 0.645, 10.968], [3.066, 2.214, 6.115], [2.247, 5.677, 10.725], [0.346, 6.641, 5.957], [3.368, 5.311, 19.019], [8.083, 7.639, 17.052], [8.047, 4.11, 19.616], [3.158, 0.707, 23.153], [6.615, 1.767, 20.95], [8.408, 9.799, 22.675], [4.748, 7.811, 20.81], [6.656, 7.394, 24.688], [6.66, 5.592, 19.22], [2.926, 8.708, 20.319], [0.168, 8.769, 19.994], [4.764, 2.379, 20.309], [10.157, 5.955, 23.165], [3.154, 4.581, 24.638], [8.411, 3.29, 24.261], [6.511, 6.543, 21.021], [4.909, 8.542, 24.259], [3.805, 8.907, 17.389], [1.409, 7.071, 22.872], [4.906, 1.826, 22.868], [4.908, 7.073, 22.87], [3.156, 9.831, 24.621], [1.442, 0.755, 18.908], [8.536, 2.362, 20.547], [3.197, 6.263, 21.059], [6.482, 8.572, 16.319], [10.238, 6.193, 21.085], [10.158, 0.936, 21.021], [10.156, 7.393, 24.687], [3.158, 5.954, 23.165], [1.424, 6.107, 19.088], [9.967, 5.096, 19.271], [10.431, 3.378, 20.299], [8.549, 6.54, 18.788], [6.657, 5.957, 23.162], [1.466, 2.049, 20.513], [10.162, 2.141, 24.681], [5.2, 4.153, 19.377], [8.408, 8.545, 24.26], [3.603, 5.722, 17.082], [8.413, 4.549, 22.682], [1.412, 1.825, 22.863], [1.403, 9.797, 22.674], [8.985, 6.704, 15.696], [6.66, 9.837, 24.631], [4.58, 1.355, 18.682], [4.913, 9.798, 22.675], [10.162, 4.583, 24.639], [1.344, 7.375, 20.684], [3.158, 2.137, 24.688], [4.813, 6.761, 19.13], [9.299, 9.276, 17.512], [4.903, 4.547, 22.682], [4.907, 3.29, 24.263], [5.622, 6.221, 14.694], [6.658, 4.584, 24.633], [3.686, 10.043, 18.96], [4.875, 7.386, 16.365], [10.117, 10.347, 18.986], [8.69, 1.269, 18.943], [8.406, 7.074, 22.87], [10.16, 0.706, 23.155], [6.658, 2.144, 24.684], [1.408, 8.541, 24.259], [6.658, 0.708, 23.156], [3.16, 7.391, 24.691], [10.157, 9.835, 24.63], [8.409, 1.825, 22.868], [6.487, 6.204, 17.308], [10.256, 4.428, 17.462], [1.41, 3.29, 24.261], [1.408, 4.546, 22.68], [3.239, 1.088, 21.028], [1.212, 7.447, 16.338], [6.805, 0.781, 16.895], [0.892, 2.811, 16.356], [2.784, 3.432, 19.826], [4.45, 3.522, 15.232], [10.224, 9.654, 11.452], [8.087, 8.58, 20.54], [5.363, 9.392, 19.801], [9.192, 6.576, 12.943], [8.326, 4.383, 15.837], [2.104, 9.755, 13.256]]}, "structure_after_r2SCAN": {"cell_angstrom": [10.5, 10.5, 30.0], "elements": "O O Si O O O O O O Si Si O Si Si Si O O O Si O O O Si O O O Si Si O O Si O O O Si O Si O O Si O O O O O Si O Si O Si Si O O Si Si Si O O O O O Si O O O O Si Si O O O O Hf Hf O Hf O O Hf O Hf O O Hf Hf O Hf O Hf O O O O O O Hf O O O O O Hf O Hf O O Hf Hf O O Hf O O O O O O O O O Hf O O O O Hf O O Hf Hf Hf O O Hf O Hf Hf O O O O O Hf O O Cs Cs Tl O Cs Tl Tl O Cs Tl O", "tags": "100001000111110101000100000111101001000111011101100111001001000100101010111212121111222121222211111122111121212122212122121122121111222222221122111111111111", "positions_angstrom": [[5.466, 4.266, 10.298], [2.27, 1.735, 8.5], [4.449, 5.534, 6.302], [8.019, 7.15, 5.309], [8.524, 3.012, 6.534], [10.046, 5.387, 10.411], [5.318, 6.712, 5.561], [0.569, 9.319, 8.75], [6.514, 10.289, 7.8], [2.994, 0.789, 9.623], [2.997, 8.391, 13.184], [5.819, 8.562, 9.845], [0.618, 3.24, 12.82], [2.342, 0.723, 12.554], [6.81, 8.898, 8.617], [10.015, 3.635, 13.859], [5.598, 1.404, 5.937], [8.331, 9.057, 9.252], [6.651, 0.181, 6.202], [6.735, 7.722, 7.507], [9.37, 0.597, 7.953], [3.908, 1.134, 12.77], [8.494, 4.187, 7.646], [1.124, 5.967, 8.425], [9.398, 8.479, 7.0], [2.342, 7.92, 7.278], [1.857, 1.486, 6.912], [9.595, 3.853, 10.298], [4.45, 1.211, 10.204], [3.81, 8.249, 14.519], [6.573, 3.799, 11.416], [7.057, 4.287, 8.347], [4.133, 5.616, 12.485], [2.818, 5.676, 6.208], [5.484, 4.293, 8.692], [1.861, 4.343, 12.891], [4.62, 2.615, 6.434], [8.17, 0.663, 5.765], [8.886, 5.684, 7.23], [5.442, 8.673, 11.43], [2.034, 7.062, 12.986], [6.129, 7.445, 12.238], [1.88, 10.378, 6.68], [3.862, 8.593, 11.779], [0.102, 3.009, 11.247], [0.861, 6.292, 10.011], [4.791, 5.529, 7.897], [2.543, 5.672, 12.268], [5.938, 10.184, 11.85], [1.972, 9.331, 7.913], [1.638, 6.504, 6.958], [8.078, 3.683, 10.859], [1.362, 1.806, 13.196], [5.562, 6.12, 13.078], [9.27, 1.555, 6.63], [6.573, 7.714, 5.887], [0.536, 7.7, 10.612], [0.367, 1.914, 6.353], [4.869, 4.063, 5.702], [6.117, 2.33, 11.956], [4.868, 2.918, 8.036], [9.285, 6.987, 6.348], [3.149, 9.836, 8.905], [6.561, 4.884, 12.609], [9.59, 3.572, 8.674], [6.321, 9.27, 5.415], [5.13, 1.088, 11.684], [9.541, 9.507, 8.256], [2.045, 0.668, 10.941], [3.066, 2.214, 6.115], [2.206, 5.662, 10.697], [0.346, 6.641, 5.957], [3.289, 5.479, 18.795], [8.023, 7.829, 16.842], [7.986, 4.281, 19.323], [3.085, 0.903, 22.842], [6.552, 1.93, 20.638], [8.334, 9.994, 22.364], [4.673, 8.026, 20.493], [6.583, 7.589, 24.377], [6.605, 5.76, 18.981], [2.841, 8.914, 20.034], [0.085, 8.952, 19.681], [4.704, 2.548, 20.003], [10.084, 6.15, 22.854], [3.08, 4.776, 24.327], [8.338, 3.486, 23.95], [6.431, 6.768, 20.723], [4.836, 8.737, 23.948], [3.666, 9.073, 17.162], [1.336, 7.266, 22.561], [4.833, 2.021, 22.557], [4.835, 7.268, 22.559], [3.082, 10.027, 24.31], [1.397, 0.929, 18.618], [8.469, 2.525, 20.222], [3.14, 6.464, 20.746], [6.377, 8.727, 16.187], [10.163, 6.404, 20.791], [10.082, 1.108, 20.695], [10.083, 7.588, 24.376], [3.085, 6.15, 22.854], [1.35, 6.289, 18.82], [9.898, 5.292, 19.02], [10.366, 3.557, 20.007], [8.49, 6.746, 18.563], [6.584, 6.153, 22.851], [1.395, 2.231, 20.234], [10.088, 2.336, 24.37], [5.126, 4.348, 19.136], [8.335, 8.74, 23.948], [3.488, 5.826, 16.859], [8.34, 4.745, 22.371], [1.339, 2.02, 22.552], [1.33, 9.992, 22.363], [8.886, 6.901, 15.464], [6.587, 10.032, 24.32], [4.522, 1.565, 18.355], [4.84, 9.993, 22.364], [10.089, 4.778, 24.328], [1.273, 7.581, 20.392], [3.084, 2.333, 24.377], [4.746, 6.989, 18.778], [9.25, 9.468, 17.209], [4.83, 4.742, 22.371], [4.834, 3.486, 23.952], [5.55, 6.256, 14.636], [6.585, 4.779, 24.322], [3.569, 10.268, 18.679], [4.801, 7.503, 16.297], [10.061, 10.542, 18.679], [8.644, 1.486, 18.586], [8.333, 7.269, 22.559], [10.086, 0.901, 22.844], [6.584, 2.339, 24.373], [1.335, 8.736, 23.948], [6.584, 0.903, 22.845], [3.087, 7.586, 24.38], [10.084, 10.03, 24.319], [8.336, 2.02, 22.557], [6.462, 6.319, 17.078], [10.164, 4.684, 17.179], [1.337, 3.485, 23.95], [1.335, 4.741, 22.368], [3.175, 1.268, 20.712], [1.126, 7.563, 16.111], [6.801, 0.934, 16.488], [0.723, 2.97, 16.181], [2.709, 3.601, 19.533], [4.332, 3.593, 15.3], [10.197, 9.684, 11.466], [7.993, 8.816, 20.226], [5.258, 9.619, 19.509], [9.087, 6.655, 12.811], [8.174, 4.585, 15.705], [2.032, 9.747, 13.172]]}, "run_times": ["melt and quench of 2 cells with the learned potential PET-MAD, 64 runs (156 atoms): 1,880 to 4,487 s each on 4 vCPUs (AMD EPYC, Intel Xeon).", "r²SCAN relaxation, 124 runs (156 atoms): 123 to 1,184 s each on 16 vCPUs (AMD EPYC, Intel Xeon).", "HSE06 single point, 4 runs (156 atoms): 455 to 1,571 s each on 16 vCPUs (AMD EPYC, Intel Xeon)."]}